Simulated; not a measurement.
{"film": "amorphous In–Zn oxide (In:Zn = 2:1)", "defect": "one added H", "method": "Plane-wave PAW DFT in VASP 6.6.1, with the potentials In_d, Ga_d_GW, Zn, O and H, at 450 eV, in a periodic amorphous cell of about 72 metal atoms, made self-consistent at the one k-point (¼, ¼, ¼). Each run begins with a rough one in PBEsol, which in a charged cell gives a BRMIX warning, as it starts from neutral atoms. Every run is a single point at a structure that r²SCAN relaxed in our DFT code, in a cell that a learned potential had quenched. A defect's structure is a minimum from a search about one site. It needn't be the lowest there, nor its charge the stable one. The cell has one defect for about 100 O, and a uniform background cancels any charge. Its O are matched to the perfect film's by the least movement, which also names any vacant site, and a distance from the defect is from the nearest of that site and its H. r²SCAN and LAK are meta-GGAs, and HSE06 is a screened hybrid. A quadrupole coupling, as NMR sees it, is C_Q = eQV_zz/h, where V_zz is the largest principal value in size of the electric field gradient at the nucleus, with the atoms at rest and no spin. η is that tensor's asymmetry, from 0 to 1, and near 1 the sign of C_Q means little. Q is 2.85783 for ²H, −25.58 for ¹⁷O, 772 for ¹¹⁵In, 107 for ⁷¹Ga and 122 for ⁶⁷Zn, in mb (Pyykkö, Mol. Phys. 116, 1328, 2018), the last good to 8%. The cores are frozen, so their polarisation is left out. The atoms described are any H, any hydroxyl's O, the nearest metal to any H on metal and, where electrons are trapped, the nearby metal or pair of metals whose spheres gain most s electrons in r²SCAN. Beside an H, those must also match the metals that hold the electrons in our DFT code. If that leaves no O or no metal, the most changed one is added, which is that within 4 Å whose 1s level the defect moves most, up or down. In, Ga and Zn count as bonded to O within 2.65, 2.35 and 2.5 Å, and to H within 2.45, 2.2 and 2.25, and H to O within 1.3.", "film's_making": "The film is modelled by 8 cubic, periodic and stoichiometric cells of 168 atoms, with no surface and no hydrogen of their own. A learned potential cooled each from a melt, at 30 K/ps from 1,900 to 700 K, at no pressure. Most compositions were cooled more slowly, but those like this one then tend to crystallise. r²SCAN relaxed the cells to zero pressure, though a cube keeps a shear stress of about 1 GPa, and aged them: it put a vacancy (neutral, and +2) or a proton at each O, or a hydride beside each metal atom, relaxed, undid that and relaxed again, and kept any form that was over 0.04 eV lower with no O–O or metal–metal bond. A wider search can still find lower ones. A sputtered or ALD film isn't made so, and its structure may differ.", "known_errors": "Against PySCF's r²SCAN with all electrons in 11 small molecules, the gradients at In, Ga and Zn were on average 10 to 12% too small with the usual potentials, and 2 to 4% with semicore ones, which free the next s and p shells. With either they were about 4% too small at O, and 3% too large at H. In four cells of amorphous InGaZnO₄, semicore potentials raised In's by 10%, Ga's by 9% and Zn's by 4%. No value here is corrected for that. In five defects' cells with the usual potentials, a cutoff of 600 eV or four k-points moved an element's in r²SCAN by under 1% on average. No larger cell was tried, and no second code has repeated a film.", "lab_check": "Against seven measured couplings of Zn, Ga and O in crystalline oxides and hydroxides, r²SCAN's median miss was 20%, which misses our bar of 15%, LAK's 20% and HSE06's 18%. r²SCAN's were 20 to 26% too small at three Ga, 43% at the one Zn, and up to 17% too large at three O. With semicore potentials, which we tried afterwards, its median miss was 18%. We found none at In or H, or in a film.", "series": "Quadrupole couplings: added H atoms in amorphous In–Zn oxide (In:Zn = 2:1)", "cell": {"name": "cell 1, site 108", "atoms_with_no_defect": "In48 Zn24 O96", "side_Å": 13.05, "film's_density_g/cm³": 6.48}, "charge": "+1", "hydrogen_is": "a hydroxyl", "atoms_within_4_Å_of_the_defect_or_described_below,_by_their_numbers_in_this_cell,_xyz_in_Å": "H 168: 0.00 0.00 0.00; O 116: -0.16 0.00 -0.97; O 165: 0.53 0.83 1.80; O 121: -2.18 -0.11 1.08; Zn 56: 2.09 1.09 0.66; Zn 70: 0.01 1.96 -1.47; In 31: -2.35 -0.62 -0.97; In 17: 1.41 -1.10 -2.06; In 34: -1.57 1.75 1.76; O 96: -1.34 2.66 -0.31; O 119: 2.93 -0.18 -0.73; O 131: 1.56 -2.62 -0.55; Zn 66: -0.02 -0.73 3.04; O 126: 1.85 2.55 -0.75; O 146: -1.86 -2.69 -1.26; O 147: -2.19 0.18 -2.96; In 0: -0.15 -3.89 -0.53; O 108: 1.67 -1.72 3.13; O 138: 2.03 0.44 -3.35", "nuclei": [{"nucleus": "²H of atom 168", "is": "a hydroxyl's H", "neighbours_(and_how_many_O_each_metal_has)": "nearest O at 0.981 and 2.05 Å; its O has Zn at 2.04 Å (4 O), In at 2.21 Å (6 O), In at 2.27 Å (5 O)", "C_Q_MHz": {"r²SCAN": 0.249, "LAK": 0.248, "HSE06": 0.25}, "η": {"r²SCAN": 0.02, "LAK": 0.02, "HSE06": 0.02}}, {"nucleus": "¹⁷O of atom 116", "is": "a hydroxyl's O", "neighbours_(and_how_many_O_each_metal_has)": "Zn at 2.04 Å (4 O), In at 2.21 Å (6 O), In at 2.27 Å (5 O); H at 0.981 Å", "from_the_defect_Å": 0.98, "in_the_perfect_film": "Zn at 1.91 Å (4 O), In at 2.08 Å (6 O), In at 2.12 Å (5 O)", "moved_from_there_Å": 0.11, "in_the_perfect_film_in_r²SCAN": {"C_Q_MHz": 4.51, "η": 0.27}, "C_Q_MHz": {"r²SCAN": -5.34, "LAK": -5.68, "HSE06": -5.33}, "η": {"r²SCAN": 0.09, "LAK": 0.08, "HSE06": 0.09}}, {"nucleus": "⁶⁷Zn of atom 70", "is": "the most changed metal within 4 Å", "neighbours": "O at 1.91, 1.96, 2.04 and 2.06 Å; nearest metal In at 3.02 Å", "from_the_defect_Å": 2.45, "in_the_perfect_film": "O at 1.91, 1.94, 1.99 and 2.12 Å; nearest metal Zn at 3.03 Å", "moved_from_there_Å": 0.1, "in_the_perfect_film_in_r²SCAN": {"C_Q_MHz": 21.1, "η": 0.66}, "C_Q_MHz": {"r²SCAN": -16.2, "LAK": -16.5, "HSE06": -16.7}, "η": {"r²SCAN": 0.98, "LAK": 0.97, "HSE06": 0.95}}], "other_atoms_within_4_Å": {"columns": "the atom (and its neighbours), its distance from the defect in Å, C_Q in MHz in the perfect film in r²SCAN, the same here in r²SCAN, LAK and HSE06, and η here in r²SCAN", "rows": ["O 165 (InZn3) 2.05 -2.46 -2.62 -2.47 -2.73 0.08", "O 121 (In2Zn2) 2.43 3.43 3.80 3.54 3.99 0.69", "Zn 56 (4 O) 2.45 -21.4 18.0 18.4 18.4 0.44", "In 31 (5 O) 2.62 232 193 192 205 0.63", "In 17 (6 O) 2.73 112 -137 -137 -144 0.36", "In 34 (6 O) 2.94 -290 -283 -283 -298 0.46", "O 96 (In2Zn2) 3.00 -0.83 -0.94 0.87 -1.05 0.92", "O 119 (In3Zn) 3.02 -2.91 -2.80 -2.70 -2.85 0.42", "O 131 (In4) 3.09 -2.51 -2.55 -2.44 -2.63 0.41", "Zn 66 (4 O) 3.13 17.0 17.1 17.5 17.5 0.74", "O 126 (In2Zn3) 3.24 -1.25 -1.31 -1.25 -1.38 0.66", "O 146 (In4) 3.51 -1.83 -2.18 -2.02 -2.32 0.12", "O 147 (In2Zn) 3.68 5.00 4.74 4.32 5.03 0.85", "In 0 (6 O) 3.93 212 -212 -210 -221 0.77", "O 108 (In2Zn2) 3.94 -0.80 -0.67 -0.71 -0.66 0.72", "O 138 (In4) 3.94 1.24 1.54 1.42 1.61 0.67"]}, "run_times": ["r²SCAN ground state, with core levels and field gradients, in VASP, 2 runs (168 to 169 atoms): 657 to 677 s each on 16 vCPUs (AMD EPYC).", "LAK ground state, with core levels and field gradients, in VASP (169 atoms): 966 s on 16 vCPUs (AMD EPYC).", "HSE06 ground state, with core levels and field gradients, in VASP (169 atoms): 2,752 s on 16 vCPUs (AMD EPYC)."]}